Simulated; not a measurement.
{"series": "Displacing Ge, bonded to 4 Ge, in Ge (diamond structure)", "what_changes": "the kick's direction (indexed in cubic axes)", "about": "These values are gathered from the members' own records, and the series may have further members that aren't given here. A pair of members is compared in the methods that have both. The methods disagree on it if two put it in opposite orders, each by more than any stated margin, and it's otherwise too close to tell if one is within that margin. Signs are counted likewise. A percentage is null where the mean size is within the margin. Agreement between methods doesn't show that they're right.", "quantities": [{"quantity": "the threshold displacement energy for any lasting damage, in eV", "methods_and_checks": ["Molecular dynamics in r²SCAN, in VASP, from rest, in cells of about 140 to 200 atoms. The damage may be among any of the crystal's elements, and not only the struck one. In tetrahedral semiconductors this method passed its check against measurements. It sets r²SCAN's least threshold for a vacancy and an interstitial, over 10 to 16 directions, against one study's least threshold for each atom, as measured by irradiation with electrons: Si in Si, 10.4 against 12.9 eV (−19%, Loferski and Rappaport, Phys. Rev. 111, 432 (1958)); Ge in Ge, 9.52 against 14.5 eV (−34%, Loferski and Rappaport, Phys. Rev. 111, 432 (1958)); C in diamond, 31.1 against 35 eV (−11%, Phys. Rev. B 14, 3690 (1976)); C in SiC (3C), 18 against 21 eV (−14%, Limoge, C. R. Physique 9, 370 (2008)); As in GaAs, 10.4 against 10 eV (+4%, Barry et al., IEEE Trans. Nucl. Sci. 37, 1726 (1990)); P in InP, 10.4 against 8 eV (+30%, Massarani and Bourgoin, Phys. Rev. B 34, 2470 (1986)); Ga in GaN, 23.7 against 19 eV (+25%, IEEE Trans. Nucl. Sci. (2002)). The median error is 19%, against a pass mark of 25%. Of the 13 pairs whose measured values differ by a factor of 1.5 or more, 11 are in the right order, against a mark of 80%, and the error in their log ratios is 32% of those ratios' size, against a mark of 50%. Our rule for an empty site was changed after InP's first results had been seen. That is 7 of the 14 atoms that were planned, and the rest were left out for their cost and their little use in chips. Indium in InP wasn't among them, as its two measurements disagree (3 to 4 eV, and 6.7), but our 10.4 eV is at least 55% over both, and with 6.7 the pairs' order would just miss its mark. Our damage may be among any element and has to last only a picosecond or less, whereas a measurement is put down to one element, and sees only defects that last far longer."], "members": [{"member": "about 3° off [1 0 0], 52° from pointing at a bonded neighbour", "r²SCAN": 16.4}, {"member": "about 3° off [1 1 1], 3° from pointing at a bonded neighbour", "r²SCAN": 11.4}, {"member": "about 3° off [−1 −1 −1], 69° from pointing at a bonded neighbour", "r²SCAN": 9.52}, {"member": "about 3° off [1 1 0], 37° from pointing at a bonded neighbour", "r²SCAN": 31.1}, {"member": "random direction 1, along [0.69 1 −0.38], 54° from pointing at a bonded neighbour", "note": "At 27.1 eV the interstitial went so far that it ends nearer a periodic image of its vacancy than the vacancy itself.", "r²SCAN": 26.0}, {"member": "random direction 2, along [−1 0.19 0], 47° from pointing at a bonded neighbour", "r²SCAN": 19.7}, {"member": "random direction 3, along [−1 −0.48 0.9], 16° from pointing at a bonded neighbour", "r²SCAN": 12.5}, {"member": "random direction 4, along [−1 −0.52 −0.09], 43° from pointing at a bonded neighbour", "r²SCAN": 16.4}, {"member": "random direction 5, along [−1 −0.32 −0.49], 54° from pointing at a bonded neighbour", "note": "In this direction the damage was watched three times as long as in others, since that of one kick had healed, or seemed to change, after the usual time.", "r²SCAN": 16.4}, {"member": "random direction 6, along [−0.04 −0.73 1], 35° from pointing at a bonded neighbour", "r²SCAN": 49.1}]}, {"quantity": "the threshold displacement energy for a vacancy and an interstitial, in eV", "methods_and_checks": ["Molecular dynamics in r²SCAN, in VASP, from rest, in cells of about 140 to 200 atoms. The damage may be among any of the crystal's elements, and not only the struck one. In tetrahedral semiconductors this method passed its check against measurements. It sets r²SCAN's least threshold for a vacancy and an interstitial, over 10 to 16 directions, against one study's least threshold for each atom, as measured by irradiation with electrons: Si in Si, 10.4 against 12.9 eV (−19%, Loferski and Rappaport, Phys. Rev. 111, 432 (1958)); Ge in Ge, 9.52 against 14.5 eV (−34%, Loferski and Rappaport, Phys. Rev. 111, 432 (1958)); C in diamond, 31.1 against 35 eV (−11%, Phys. Rev. B 14, 3690 (1976)); C in SiC (3C), 18 against 21 eV (−14%, Limoge, C. R. Physique 9, 370 (2008)); As in GaAs, 10.4 against 10 eV (+4%, Barry et al., IEEE Trans. Nucl. Sci. 37, 1726 (1990)); P in InP, 10.4 against 8 eV (+30%, Massarani and Bourgoin, Phys. Rev. B 34, 2470 (1986)); Ga in GaN, 23.7 against 19 eV (+25%, IEEE Trans. Nucl. Sci. (2002)). The median error is 19%, against a pass mark of 25%. Of the 13 pairs whose measured values differ by a factor of 1.5 or more, 11 are in the right order, against a mark of 80%, and the error in their log ratios is 32% of those ratios' size, against a mark of 50%. Our rule for an empty site was changed after InP's first results had been seen. That is 7 of the 14 atoms that were planned, and the rest were left out for their cost and their little use in chips. Indium in InP wasn't among them, as its two measurements disagree (3 to 4 eV, and 6.7), but our 10.4 eV is at least 55% over both, and with 6.7 the pairs' order would just miss its mark. Our damage may be among any element and has to last only a picosecond or less, whereas a measurement is put down to one element, and sees only defects that last far longer."], "members": [{"member": "about 3° off [1 0 0], 52° from pointing at a bonded neighbour", "r²SCAN": 16.4}, {"member": "about 3° off [1 1 1], 3° from pointing at a bonded neighbour", "r²SCAN": 11.4}, {"member": "about 3° off [−1 −1 −1], 69° from pointing at a bonded neighbour", "r²SCAN": 9.52}, {"member": "about 3° off [1 1 0], 37° from pointing at a bonded neighbour", "r²SCAN": 31.1}, {"member": "random direction 1, along [0.69 1 −0.38], 54° from pointing at a bonded neighbour", "note": "At 27.1 eV the interstitial went so far that it ends nearer a periodic image of its vacancy than the vacancy itself.", "r²SCAN": 26.0}, {"member": "random direction 2, along [−1 0.19 0], 47° from pointing at a bonded neighbour", "r²SCAN": 19.7}, {"member": "random direction 3, along [−1 −0.48 0.9], 16° from pointing at a bonded neighbour", "r²SCAN": 12.5}, {"member": "random direction 4, along [−1 −0.52 −0.09], 43° from pointing at a bonded neighbour", "r²SCAN": 16.4}, {"member": "random direction 5, along [−1 −0.32 −0.49], 54° from pointing at a bonded neighbour", "note": "In this direction the damage was watched three times as long as in others, since that of one kick had healed, or seemed to change, after the usual time.", "r²SCAN": 16.4}, {"member": "random direction 6, along [−0.04 −0.73 1], 35° from pointing at a bonded neighbour", "r²SCAN": 49.1}]}, {"quantity": "the energy stored in the relaxed damage that the weakest damaging kick leaves, in eV", "methods_and_checks": ["Single points in VASP, without spin, on the damage that r²SCAN's molecular dynamics left, relaxed in r²SCAN. The members' damage may be of different kinds. These energies haven't been checked against measurements."], "members": [{"member": "about 3° off [1 0 0], 52° from pointing at a bonded neighbour", "r²SCAN": 6.23, "PBEsol": 4.66, "RPBE": 4.67, "HSE06": 6.43}, {"member": "about 3° off [1 1 1], 3° from pointing at a bonded neighbour", "r²SCAN": 6.0, "PBEsol": 4.45, "RPBE": 4.44, "HSE06": 6.19}, {"member": "about 3° off [−1 −1 −1], 69° from pointing at a bonded neighbour", "r²SCAN": 6.01, "PBEsol": 4.45, "RPBE": 4.45, "HSE06": 6.2}, {"member": "about 3° off [1 1 0], 37° from pointing at a bonded neighbour", "r²SCAN": 6.16, "PBEsol": 4.6, "RPBE": 4.61, "HSE06": 6.36}, {"member": "random direction 1, along [0.69 1 −0.38], 54° from pointing at a bonded neighbour", "note": "At 27.1 eV the interstitial went so far that it ends nearer a periodic image of its vacancy than the vacancy itself.", "r²SCAN": 6.22, "PBEsol": 4.66, "RPBE": 4.68, "HSE06": 6.42}, {"member": "random direction 2, along [−1 0.19 0], 47° from pointing at a bonded neighbour", "r²SCAN": 6.12, "PBEsol": 4.57, "RPBE": 4.58, "HSE06": 6.32}, {"member": "random direction 3, along [−1 −0.48 0.9], 16° from pointing at a bonded neighbour", "r²SCAN": 6.19, "PBEsol": 4.63, "RPBE": 4.64, "HSE06": 6.38}, {"member": "random direction 4, along [−1 −0.52 −0.09], 43° from pointing at a bonded neighbour", "r²SCAN": 6.12, "PBEsol": 4.57, "RPBE": 4.58, "HSE06": 6.32}, {"member": "random direction 5, along [−1 −0.32 −0.49], 54° from pointing at a bonded neighbour", "note": "In this direction the damage was watched three times as long as in others, since that of one kick had healed, or seemed to change, after the usual time.", "r²SCAN": 6.23, "PBEsol": 4.66, "RPBE": 4.67, "HSE06": 6.43}, {"member": "random direction 6, along [−0.04 −0.73 1], 35° from pointing at a bonded neighbour", "r²SCAN": 6.24, "PBEsol": 4.68, "RPBE": 4.7, "HSE06": 6.45}], "agreement": {"margin": 0.2, "all methods": {"on_each_member's_sign": {"agree": 10, "disagree": 0}, "on_each_pair's_order": {"agree": 8, "disagree": 0, "too_close_to_tell": 37}}, "PBEsol against r²SCAN": {"on_each_member's_sign": {"agree": 10, "disagree": 0}, "on_each_pair's_order": {"agree": 8, "disagree": 0, "too_close_to_tell": 37}, "mean_difference": -1.56, "mean_absolute_difference_as_percent_of_the_mean_size": 25.3, "mean_absolute_difference_in_changes_between_members_as_percent_of_their_mean_size": null}, "RPBE against r²SCAN": {"on_each_member's_sign": {"agree": 10, "disagree": 0}, "on_each_pair's_order": {"agree": 8, "disagree": 0, "too_close_to_tell": 37}, "mean_difference": -1.55, "mean_absolute_difference_as_percent_of_the_mean_size": 25.2, "mean_absolute_difference_in_changes_between_members_as_percent_of_their_mean_size": null}, "HSE06 against r²SCAN": {"on_each_member's_sign": {"agree": 10, "disagree": 0}, "on_each_pair's_order": {"agree": 8, "disagree": 0, "too_close_to_tell": 37}, "mean_difference": 0.198, "mean_absolute_difference_as_percent_of_the_mean_size": 3.2, "mean_absolute_difference_in_changes_between_members_as_percent_of_their_mean_size": null}}}]}